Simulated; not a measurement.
{"formula": "ZnIn2O4", "space_group": "Pnma", "property": "band gap", "method": {"name": "HSE06, without phonons or spin–orbit coupling, but for the values that name the coupling", "program": "dft", "known_error": "In our tests on 31 oxides and halides of Zn, Cd, Ga, In, Ge, Sn or Sb, HSE06's gap was nearly always narrower than the measured one, by 0.55 eV on average."}, "notes": ["HSE06's band edges were sought on its k-mesh, at points where the ground state's bands lie at or near their edges, and where its own levels pointed to a narrower gap. So a place that symmetry doesn't fix is usually taken from those bands, and is only rough.", "Coordinates of k are in the reciprocal axes of the conventional cell."], "caution": "The crystal's structure or ground state is in some doubt; see the notes after the results.", "values": {"band_gap_eV": 2.29, "gap_type": "indirect, but nearly direct", "valence_top_at": "near k = (0, 0.12, 0)", "conduction_bottom_at": "Γ", "least_direct_gap_eV": 2.31, "least_direct_gap_at": "Γ", "band_gap_with_spin_orbit_eV": 2.29}, "structure": {"cell": {"a": 10.41, "b": 3.284, "c": 10.536}, "sites": [["Zn", "4c", 0.1307, 0.25, 0.0833], ["In", "4c", 0.1115, 0.25, 0.4178], ["In", "4c", 0.139, 0.25, 0.7852], ["O", "4c", 0.0244, 0.25, 0.6132], ["O", "4c", 0.2261, 0.25, 0.2425], ["O", "4c", 0.261, 0.25, 0.9615], ["O", "4c", 0.4591, 0.25, 0.3746]], "relaxed_in": "r²SCAN", "starting_structure": "a calculated one from the Alexandria database"}, "ground_state": {"method": "r²SCAN", "program": "dft", "energy_above_hull_meV_per_atom": 73, "band_gap_eV": 1.23, "magnetic_order": "none"}, "notes_on_the_results": {"notes": ["At their nearest, the two edges' k-points lie 0.24 Å⁻¹ apart.", "Spin–orbit coupling doesn't change the gap in r²SCAN on this structure, and so is taken not to change HSE06's.", "The remaining notes are on the crystal's structure and ground state.", "Another structure of this formula, one from the Materials Project in space group Fd-3m, lies 40 meV per atom below the crystal."]}, "run_times": {"this_property": ["HSE06 single point with band energies (28 atoms, 48 k-points, bands at 1 k-point): 54 s on 16 vCPUs (AMD EPYC).", "r²SCAN+SOC single point with band energies (28 atoms, 32 k-points, with a search for the band edges over many further k-points): 30 s on 16 vCPUs (AMD EPYC).", "Together these used 22 vCPU-minutes.", "Of these, the runs added for a study of the band edges with spin–orbit coupling (methods run: r²SCAN+SOC) used 8.0 vCPU-minutes.", "A calculation may also rest on runs that weren't added for it."]}}